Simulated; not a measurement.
{"film": "WSi2", "face": "tetragonal WSi₂(112)", "precursor": "W((CH3)3CN)2(N(CH3)2)2", "co_reactants": ["SiH2I2"], "about": "A calculated cycle of thermal atomic layer deposition (ALD), in growth on one face of the film itself, so it says nothing of nucleation on another material. Its values are calculated, and use a measurement only where they say so. The precursor and the process may never have been tried, and volatility wasn't calculated. * marks an adsorbed species, (g) a gas and (s) a solid. Formulas show which atoms are joined, and no multiple bonds.", "caveat": "In rev-vdW-DF2's tests of this slab with Cl, CO and an adatom, a finer k-mesh than the energies' moved an energy of adsorption by up to 0.005 eV (0.3%), a wider cell (where the site was the same) by 0.04 eV (2.4%), and more held layers by 0.09 eV (5.5%), where the percentages are of those energies' mean size. Its outer atoms shift off their symmetric places, in patterns that lie within 0.02 eV a cell of one another. The film is taken to be this form of the crystal, though it may grow in another, or be amorphous.", "series": ["Thermal ALD on tetragonal WSi₂(112) with SiH2I2, in which the metal's precursor changes", "Thermal ALD on tetragonal WSi₂(112) from W((CH3)3CN)2(N(CH3)2)2, in which the co-reactant changes", "Thermal ALD from W((CH3)3CN)2(N(CH3)2)2 and SiH2I2, in which the film or its face changes"], "conditions": "W((CH3)3CN)2(N(CH3)2)2 at 10 Pa for 2 s, then SiH2I2 at 100 Pa for 10 s, each followed by 5 s in vacuum.", "method": {"slab": "The slab was cut from the crystal at rev-vdW-DF2's lattice (a = 3.226, c = 7.858 Å), and is 8.4 Å thick, with its lowest 57% of atoms held and Si outermost. In rev-vdW-DF2 it had the lowest surface energy of 19 endings of 9 low-index faces that aren't polar, each in its smallest cell, at chemical potentials midway between those of the film's equilibria with its two neighbouring solids.", "dft": "Plane-wave PAW DFT in our DFT code. Each adsorbed fragment and each step was calculated alone on a slab about 11 to 14 Å wide. Learned potentials proposed poses and paths, and rev-vdW-DF2 gave the structures and the adsorbates' harmonic vibrations. r²SCAN+rVV10, optB88-vdW and RPBE are single points on those. optB88-vdW is close kin to rev-vdW-DF2, so their agreement shows little. RPBE has no dispersion, and can leave a molecule unbound on those structures, which acts as a false barrier to its landing, so its kinetics means little for bulky precursors.", "network": "The steps were listed by rule: the loss of each ligand, the scissions of small fragments, chosen transfers of H and of ligands, and the ways to volatile products. A step outside that list may be faster. A metal complex or silane that any of our cycles doses is taken only in the pose in which it lands, even where a step makes it on the face. Some have a form that is lower by 0.2 to about 2 eV, so such a step can be far too slow. A larger ligand breaks down only by the one or two routes that a rough search with the learned potential PET-MAD found easiest, and takes H in one order. That choice matters: for one Ru precursor, adding other cycles' carbon fragments cut the growth 7 to 600 times, and the precursor's own deposition thousands of times.", "rates": "Harmonic transition-state theory, on the adsorbates' own modes less a saddle's lowest, with those under 50 cm⁻¹ raised to that, and ideal gases with their full entropy. There's no tunnelling, and equivalent paths count once. Diffusion and a molecule's landing in its adsorbed state are assumed to have no barrier. An atom joins or leaves a solid, with no barrier, as a bare adatom. On a flat face a lone one usually lies well above the solid, so the last ligand may leave more easily at a real step or island. A metal atom can also do so with one of the face's O, as at a kink, and in a further run with one halogen. Either can give etching, which may or may not be real. Where DFT's layers of a compound film's own elements, or of Al or Zn, gather into islands, atoms also pass straight between those and the solids, which can speed etching as well as growth, though a step's values are a lone adatom's. Other atoms first have to leave theirs.", "simulation": "Our own mean-field rate equations, with 15 sites a nm² and nothing fitted to measurements, ran from the clean face for up to 100 cycles. Residues can go on building up for thousands, so even a growth that isn't marked as still changing may later fall, or stop. By-products never return, one with a metal, Si or B but no C or H leaves no faster than its vapour pressure in that functional allows (where it isn't also a reactant, and the calculated solids and 100 Pa of O2 can make it up; RPBE's is often many powers of ten above the others', and can give false etching), and the face keeps its structure. In a cycle, residues stay on top and block the face, and a solid that their chemical potentials favour is only noted. The precursor was also run by itself, on the steps that all its cycles on this face share, and once more with its metal's carbides, nitrides, oxides and phosphides free to grow and one atomic layer of the film within reach. Any carbon of its own can also become graphite, with no barrier, in a third such run, and in no other. In those three its own O, and its N except on a nitride, are crowded as its other fragments are. No other solid has a surface of its own, so the model can miss the growth of an oxide that ends a real window. The cycles ended sooner only where they repeated exactly, or were very slow to integrate. Any others are marked as still changing if their deposit varied by over 5% plus 0.005 atoms a nm² in the last 30, unless they swing. A swing's mean can depend on the time steps. The metal and each calculated compound of the film's two elements can grow, with no barrier to nucleation or to mixing, though a bare metal atom reaches a compound only through its pure solid, and one atomic layer of the earlier film can react in each cycle, or in the whole of a reactant's run by itself. Many windows rest on that depth. Si or B that nothing takes up stays adsorbed, so its dose limits itself by assumption. Bare foreign adatoms that are under 1e-20 a site name no solid, unless the face also holds islands of them, or bare carbon chains. A gas whose solids weren't calculated is assumed to have another halide's vapour pressure: WI3 takes WCl3's and WI4 takes WCl4's. In rev-vdW-DF2 at 300 °C, 37 pairs of one metal's like chlorides, bromides and iodides, of which at least one was under 100 Pa, differed by a mean 0.8 powers of ten (6% of the free energy of vaporisation), and Mo's and Rh's fluorides by up to 4.", "crowding": "A fragment's binding weakens as in DFT's layers of it, or of one with the same two or more atoms other than H, and steeply beyond the densest, which a small cell can make too sharp for a large ligand. Any other, and NH3, is raised by the layer's spreading pressure times its van der Waals footprint, and if it's volatile by at most its binding. Any attraction in DFT's layers is left out, unless single atoms gather into islands. A gas with a calculated vapour pressure counts as volatile above 1e-4 Pa, a sharp switch that can itself start or stop the growth. Only this cycle's own layers lend their curves, so another cycle on this face may crowd the same fragment differently. A molecule that may lie on top of the layer takes almost no room, so one that evaporates slowly can pile up past a layer. A metal complex's saddle is raised as its reactants are, and any other by the mean of its two sides. There are no hydrogen bonds between unlike species, so NH3 and H2O are hindered too much. In 5678 of our rev-vdW-DF2 calculations of a fragment or a saddle in a layer of another, made after this rule was chosen, the mean rise was 0.52 eV, and 0.80 eV by this rule, whose mean error was 0.50 eV (77% of the rises' mean size). 40% of those layers were of O, CO, Cl or F, and 75% on pure metals. A full layer can jam, since a step's products need their whole size in it, which can give a false lack of growth. Growth can be very sensitive to those sizes: making one residue 7% smaller cut one cycle's a hundredfold, and giving fragments that differ only in H their own sizes, in place of one, moved some onsets by over 200 K, in several functionals alike. The model also assumes that H crowds only H, that bare metal atoms crowd only each other, that a co-reactant's own O, N, halogen, Si, B, Al or Zn species crowd only each other (but for O beside a halide or oxide precursor), and that all the rest crowd each other. In DFT's layers those groups do crowd each other. The assumption stands in for a real layer's defects and for reactions on top of it, so the groups' amounts can add up to more than a real face holds. One further run has a single group. Where a layer was calculated in two cells, and its lone fragment binds more strongly in the wider one than in the narrower, that gain is left out, as is any smaller repulsion."}, "checks_against_measurements": ["This model missed our pass mark against published processes (70% of each outcome right, and temperatures within 50 K, better than guessing their median and 75% in order). So did an earlier version, whose cases guided its changes. It ran at its own doses, on flat faces, and is fitted to no case, but wasn't built blind to any. Growth counted, self-limited or not, at any temperature that the paper tried, unless one foreign solid stayed favoured. The figures are rev-vdW-DF2's. Its new cases are too few for a pass. Of 6 processes that grew the metal, it grew it in 3, but all of those are just old cases with one more dose. In 6 that grew an oxide or a nitride, it grew no metal, but nothing else either. For 7 precursors, its temperatures of decomposition were a mean 219 K from the published ones (42% of the absolute temperature; +162 K with its sign), or 120 K (23%; +40 K) if their carbon can become graphite, against 85 K for guessing their median. Many of the published ones are only upper bounds, and one is disputed. On the old cases, which are no test of the changes, it grew the metal in 19 of the 24 that did (RPBE in 4, and rev-vdW-DF2 in 2 if every adsorbate crowds every other), and wrongly in 3 of the 11 that didn't. It was off by 78 K (16%; +58 K) in 18 lowest reported temperatures of growth, against 47 K for guessing, and by 267 K (50%; +255 K) in 8 of decomposition, or 126 K (24%; +37 K) with graphite, against 86 K. Temperatures outside 50 to 650 °C count as those ends, and without graphite 9 of the 15 precursors didn't decompose below 650 °C. Most of the processes that grew the metal burn the ligands of Ru, Rh or Ir, and none confirms the model's growth from a chloride, or of a silicide or an aluminide.", "Against the tabulated enthalpies of 26 whole reactions of 12 precursors (halides, carbonyls and RuO₄), for each molecule of precursor, the mean absolute error was 1.57 eV (47% of the mean size) in rev-vdW-DF2, 1.59 (47%) in r²SCAN+rVV10, 1.94 (57%) in optB88-vdW and 1.76 (52%) in RPBE. Every one was too far uphill in every method, so the methods' spread doesn't show this error. VASP repeated three of them in all but RPBE, and was a further 0.05 to 0.36 eV uphill (2% to 13% of the error). In rev-vdW-DF2, 93 differences between them of over 0.3 eV (5.1 on average) were 15% off, and 95% had the right sign. So rev-vdW-DF2 missed our pass mark (0.5 eV and 15%). For 3 that burn two precursors' ligands, the mean absolute error was 5.53 eV (8.9% of the mean size) in rev-vdW-DF2, 4.46 (7.1%) in r²SCAN+rVV10, 5.67 (9.1%) in optB88-vdW and 4.88 (7.8%) in RPBE. So rev-vdW-DF2 missed our pass mark (the same).", "Against 15 barriers of small molecules on Ru, Rh, Ir and NiAl, derived from measurements (three are those of functionals that match molecular beams, one of them RPBE), the mean absolute error was 0.41 eV (46% of the mean size) in rev-vdW-DF2, 0.50 (55%) in r²SCAN+rVV10, 0.35 (39%) in optB88-vdW and 0.16 (18%) in RPBE. On average rev-vdW-DF2 put the 7 from the gas 0.56 eV (77%) too low, the 5 splittings on the surface 0.29 eV (31%) too low and the 3 recombinations 0.28 eV (22%) too high. In rev-vdW-DF2, 29 differences between them of over 0.2 eV (0.87 on average) were 58% off, and 86% had the right sign. So rev-vdW-DF2 missed our pass mark (0.2 eV and 25%, with differences under 50% off and 85% right in sign). RPBE met it. Trends between faces are barely tested. No measured case had a halogen, a precursor or a large ligand, or was on Mo or a silicide.", "Against 9 binding energies of H, O and small molecules on Ru, Rh and Ir, derived from measurements, the mean absolute error was 0.33 eV (29% of the mean size) in rev-vdW-DF2, 0.49 (43%) in r²SCAN+rVV10, 0.33 (29%) in optB88-vdW and 0.29 (25%) in RPBE. In rev-vdW-DF2, all of them were too strong. RPBE's error is mostly that of NH₃ and two alkanes, which it binds too weakly or not at all. In rev-vdW-DF2, 7 differences between them of over 0.2 eV (0.61 on average) were 25% off, and 100% had the right sign. So rev-vdW-DF2 missed our pass mark (0.2 eV and 25%, with differences under 50% off and 85% right in sign). Trends between faces are barely tested. No measured case had a halogen, a precursor or a large ligand, or was on Mo or a compound."], "this_network": {"fragments": 101, "steps": {"with a saddle": 142, "with no saddle on their lowest proposed path": 6, "with an estimated top": 6, "left out for want of a value": 1}, "layers": 18, "left_out": ["W((CH3)3CN)2(N(CH3)2)2* + H* → W((CH3)3CN)2(N(CH3)2)* + HN(CH3)2*"]}, "how_steps_are_given": "Each functional's list is the reaction energy and the barrier (electronic, in eV), and log10 of the rate constant per second at 200, 300 and 400 °C. All are for the bare face, and count from reactants that lie apart, so crowding changes them. A rate is the constant times each reactant's coverage, and a landing's is for one site at its dose's pressure. The bonds and the prefactor are rev-vdW-DF2's, and the prefactor goes with the electronic barrier at 300 °C. The lists of fastest steps rank only scissions, chosen transfers and desorption, and not additions or most other reverse steps, which may be faster.", "cycle": {"simulation": "rev-vdW-DF2's at 400 °C", "outcome": "no growth of WSi2, with solid Si3N4 favoured", "route": "A closed route for one unit of film, which doesn't run at any useful rate. It's pieced together from the commonest steps in any of that simulation's cycles, with a preference for taking up a co-reactant and for ordinary by-products.", "net": {"reaction": "W((CH3)3CN)2(N(CH3)2)2(g) + 3 SiH2I2(g) → WSi2(s) + 2 CH3C(CH2)CH3(g) + 2 CH3NCH2(g) + SiI2(g) + 2 NH3(g) + 4 HI(g)", "electronic energy, and free energy at 200, 300 and 400 °C with each gas at 1 bar, in eV": {"rev-vdW-DF2": [5.26, 0.01, -0.99, -2.0], "r²SCAN+rVV10": [5.82, 0.58, -0.43, -1.44], "optB88-vdW": [5.99, 0.75, -1.27], "RPBE": [4.11, -1.14, -2.15, -3.15]}, "by_other_methods": {"about": "Enthalpy at 298 K, partly from measurement. The gases and the solid's free atoms are in each method, in Gaussians, with rev-vdW-DF2's vibrations. The atoms condense by their elements' measured enthalpies of sublimation (CRC Handbook, 2000), and a compound forms from its elements in rev-vdW-DF2. It has no spin–orbit coupling, whose lowering of a heavy atom would put deposition further downhill. No rate or simulation uses it. Against the tabulated enthalpies of 12 reductions of gaseous halides and oxides by H₂, the mean absolute error was 0.46 eV (20% of the mean size) in ωB97M-V, 0.55 (23%) in ωB97M(2) and 0.35 (15%) in CCSD(T). So ωB97M-V missed our pass mark (0.5 eV and 15%). On the 26 reactions by which the slabs' methods were checked, the mean absolute error was 0.72 eV (21% of the mean size) in ωB97M-V, 0.85 (25%) in ωB97M(2) and 0.32 (9.4%) in CCSD(T). On the 3 that burn ligands, the mean absolute error was 1.68 eV (2.7% of the mean size) in ωB97M-V, 1.68 (2.7%) in ωB97M(2) and 0.32 (2.1%) in CCSD(T) (on the 1 that gave a value). No scored case had Rh or Ir.", "enthalpy_at_25_°C_eV": {"ωB97M-V": 4.35, "ωB97M(2)": 5.52}}}, "doses": [{"dose": "W((CH3)3CN)2(N(CH3)2)2", "sum": "W((CH3)3CN)2(N(CH3)2)2(g) + 2 Si* → WSi2(s) + 2 CH3C(CH2)CH3(g) + 2 CH3NCH2(g) + 4 H* + 2 N*", "steps": [{"step": "W((CH3)3CN)2(N(CH3)2)2(g) → W((CH3)3CN)2(N(CH3)2)2*", "rev-vdW-DF2": [-3.12, 0.0, 3.6, 3.6, 3.5], "r²SCAN+rVV10": [-3.61, 0.0, 3.6, 3.6, 3.5], "optB88-vdW": [-3.26, 0.0, 3.6, 3.6, 3.5], "RPBE": [-0.03, 0.0, -7.6, -7.3, -7.2]}, {"step": "W((CH3)3CN)2(N(CH3)2)2* → W((CH3)3CN)2(N(CH3)2)* + N(CH3)2*", "rev-vdW-DF2": [-1.16, 0.34, 9.9, 10.5, 10.9], "r²SCAN+rVV10": [-1.18, 0.41, 9.1, 9.8, 10.4], "optB88-vdW": [-1.04, 0.29, 10.4, 10.9, 11.3], "RPBE": [-1.46, 0.21, 11.2, 11.6, 11.8], "bonds_at_the_saddle": "W–N 3.56 Å", "log10_prefactor": 13.5}, {"step": "W((CH3)3CN)2(N(CH3)2)* → W((CH3)3CN)2* + N(CH3)2*", "rev-vdW-DF2": [-0.6, 0.32, 10.7, 11.2, 11.6], "r²SCAN+rVV10": [-0.65, 0.4, 9.8, 10.5, 11.0], "optB88-vdW": [-0.68, 0.31, 10.8, 11.3, 11.7], "RPBE": [-1.02, 0.16, 12.4, 12.6, 12.8], "bonds_at_the_saddle": "W–N 2.91 Å", "log10_prefactor": 14.0}, {"step": "W((CH3)3CN)2* → W(CH3C(CH2)(CH3)N)((CH3)3CN)* + H*", "rev-vdW-DF2": [-0.76, 1.51, -1.8, 0.7, 2.5], "r²SCAN+rVV10": [-0.84, 1.53, -2.1, 0.5, 2.3], "optB88-vdW": [-0.66, 1.71, -3.9, -1.0, 1.0], "RPBE": [-0.75, 1.61, -2.9, -0.2, 1.8], "bonds_at_the_saddle": "C–H 1.50 Å", "log10_prefactor": 14.0}, {"step": "W(CH3C(CH2)(CH3)N)((CH3)3CN)* → W((CH3)3CN)* + CH3C(CH2)(CH3)N*", "rev-vdW-DF2": [0.2, 1.7, -5.0, -1.9, 0.3], "r²SCAN+rVV10": [0.21, 1.74, -5.5, -2.3, 0.0], "optB88-vdW": [0.23, 1.69, -5.0, -1.8, 0.4], "RPBE": [-0.01, 1.73, -5.4, -2.2, 0.0], "bonds_at_the_saddle": "W–N 3.06 Å", "log10_prefactor": 13.0}, {"step": "W((CH3)3CN)* → W* + (CH3)3CN*", "note": "Its lowest proposed path had no saddle. Any further barrier is the height of a pose on that path over the lowest one.", "rev-vdW-DF2": [0.88, -1.9, 0.7, 2.4], "r²SCAN+rVV10": [0.94, 1.33, -1.6, 0.9, 2.6], "optB88-vdW": [0.88, 1.33, -1.6, 0.9, 2.7], "RPBE": [1.71, 2.06, -9.4, -5.6, -2.8], "log10_prefactor": 12.6}, {"step": "CH3C(CH2)(CH3)N* → CH3C(CH2)CH3* + N*", "rev-vdW-DF2": [0.11, 0.71, 7.0, 8.3, 9.1], "r²SCAN+rVV10": [0.12, 0.78, 6.3, 7.7, 8.6], "optB88-vdW": [0.07, 0.65, 7.7, 8.8, 9.6], "RPBE": [-0.02, 0.47, 9.5, 10.3, 10.9], "bonds_at_the_saddle": "C–N 2.64 Å", "log10_prefactor": 14.5}, {"step": "(CH3)3CN* → CH3C(CH3)CH3* + N*", "rev-vdW-DF2": [-0.66, -0.2, 2.4, 4.2], "r²SCAN+rVV10": [-0.71, 1.48, -0.4, 2.3, 4.1], "optB88-vdW": [-0.72, 1.38, 0.7, 3.2, 4.9], "RPBE": [-0.87, 1.05, 4.2, 6.0, 7.3], "bonds_at_the_saddle": "C–N 2.89 Å", "log10_prefactor": 15.3}, {"step": "CH3C(CH3)CH3* → CH3C(CH2)CH3* + H*", "rev-vdW-DF2": [0.25, 1.76, -5.0, -2.0, 0.2], "r²SCAN+rVV10": [0.17, 1.85, -5.9, -2.7, -0.5], "optB88-vdW": [0.28, 1.87, -6.1, -2.9, -0.6], "RPBE": [0.34, 1.98, -7.3, -3.9, -1.5], "bonds_at_the_saddle": "C–H 1.65 Å", "log10_prefactor": 13.6}, {"step": "CH3C(CH2)CH3* → CH3C(CH2)CH3(g)", "times": "2", "rev-vdW-DF2": [1.26, 1.26, 5.3, 7.4, 9.0], "r²SCAN+rVV10": [1.43, 1.43, 3.5, 6.0, 7.7], "optB88-vdW": [1.26, 1.26, 5.2, 7.4, 8.9], "RPBE": [0.29, 0.29, 13.0, 13.1, 13.1], "log10_prefactor": 18.5}, {"step": "N(CH3)2* → CH3NCH2* + H*", "times": "2", "rev-vdW-DF2": [0.25, 1.16, 1.3, 3.2, 4.6], "r²SCAN+rVV10": [0.22, 1.2, 0.9, 2.9, 4.3], "optB88-vdW": [0.2, 1.19, 1.0, 3.0, 4.3], "RPBE": [0.4, 1.34, -0.6, 1.6, 3.2], "bonds_at_the_saddle": "C–H 1.75 Å", "log10_prefactor": 13.4}, {"step": "CH3NCH2* → CH3NCH2(g)", "times": "2", "rev-vdW-DF2": [1.72, 1.72, 0.4, 3.4, 5.5], "r²SCAN+rVV10": [1.87, 1.87, -1.3, 2.0, 4.3], "optB88-vdW": [1.79, 1.79, -0.3, 2.8, 5.0], "RPBE": [0.93, 0.93, 8.8, 10.3, 11.4], "log10_prefactor": 18.5}, {"step": "W* → W(s)", "reaction_energy_eV": {"rev-vdW-DF2": -1.45, "r²SCAN+rVV10": -1.53, "optB88-vdW": -1.44, "RPBE": -1.31}}, {"step": "1/2 W(s) + Si* → 1/2 WSi2(s)", "times": "2", "reaction_energy_eV": {"rev-vdW-DF2": -0.52, "r²SCAN+rVV10": -0.62, "optB88-vdW": -0.48, "RPBE": -0.51}}]}, {"dose": "SiH2I2", "sum": "3 SiH2I2(g) + 4 H* + 2 N* → SiI2(g) + 2 NH3(g) + 4 HI(g) + 2 Si*", "steps": [{"step": "SiH2I2(g) → SiH2I2*", "times": "3", "rev-vdW-DF2": [-0.63, 0.0, 4.7, 4.6, 4.6], "r²SCAN+rVV10": [-0.66, 0.0, 4.7, 4.6, 4.6], "optB88-vdW": [-0.7, 0.0, 4.7, 4.6, 4.6], "RPBE": [0.18, 0.18, -1.7, -1.1, -0.7]}, {"step": "SiH2I2* → SiHI2* + H*", "times": "3", "rev-vdW-DF2": [-1.31, 0.18, 11.1, 11.3, 11.5], "r²SCAN+rVV10": [-1.46, 0.25, 10.4, 10.8, 11.1], "optB88-vdW": [-1.31, 0.22, 10.7, 11.0, 11.2], "RPBE": [-1.27, 0.28, 10.1, 10.5, 10.8], "bonds_at_the_saddle": "Si–H 1.58 Å", "log10_prefactor": 13.0}, {"step": "SiHI2* → SiI2* + H*", "times": "3", "note": "Its lowest proposed path had no saddle. Any further barrier is the height of a pose on that path over the lowest one.", "rev-vdW-DF2": [-0.42, 9.5, 9.9, 10.3], "r²SCAN+rVV10": [-0.5, 0.31, 8.9, 9.4, 9.8], "optB88-vdW": [-0.34, 0.38, 8.1, 8.8, 9.3], "RPBE": [-0.28, 0.48, 7.1, 8.0, 8.6], "log10_prefactor": 12.2}, {"step": "SiI2* → SiI* + I*", "times": "2", "rev-vdW-DF2": [-0.32, 0.05, 11.8, 11.9, 11.9], "r²SCAN+rVV10": [-0.39, 0.1, 11.2, 11.4, 11.5], "optB88-vdW": [-0.32, 0.07, 11.5, 11.6, 11.7], "RPBE": [-0.49, 0.06, 11.6, 11.8, 11.8], "bonds_at_the_saddle": "Si–I 2.63 Å", "log10_prefactor": 12.3}, {"step": "SiI2* → SiI2(g)", "rev-vdW-DF2": [2.47, 2.47, -7.8, -3.4, -0.4], "r²SCAN+rVV10": [2.84, 2.84, -11.8, -6.7, -3.2], "optB88-vdW": [2.43, 2.43, -7.5, -3.1, -0.1], "RPBE": [1.52, 1.52, 2.3, 4.9, 6.7], "log10_prefactor": 18.3}, {"step": "H* + N* → NH*", "times": "2", "rev-vdW-DF2": [0.13, 1.4, -1.2, 1.3, 3.1], "r²SCAN+rVV10": [0.16, 1.52, -2.4, 0.3, 2.2], "optB88-vdW": [0.17, 1.48, -2.1, 0.6, 2.5], "RPBE": [0.17, 1.45, -1.7, 0.9, 2.7], "bonds_at_the_saddle": "N–H 1.55 Å", "log10_prefactor": 13.6}, {"step": "NH* + H* → NH2*", "times": "2", "rev-vdW-DF2": [0.08, 1.77, -4.8, -1.7, 0.6], "r²SCAN+rVV10": [0.07, 1.8, -5.1, -1.9, 0.4], "optB88-vdW": [0.11, 1.87, -5.8, -2.5, -0.1], "RPBE": [-0.16, 1.79, -5.0, -1.8, 0.5], "bonds_at_the_saddle": "N–H 1.54 Å", "log10_prefactor": 13.9}, {"step": "NH2* + H* → NH3*", "times": "2", "rev-vdW-DF2": [0.67, 1.52, -3.4, -0.7, 1.2], "r²SCAN+rVV10": [0.73, 1.65, -4.8, -1.8, 0.3], "optB88-vdW": [0.76, 1.61, -4.4, -1.5, 0.6], "RPBE": [0.68, 1.61, -4.4, -1.5, 0.5], "bonds_at_the_saddle": "N–H 1.47 Å", "log10_prefactor": 12.7}, {"step": "NH3* → NH3(g)", "times": "2", "rev-vdW-DF2": [0.97, 0.97, 6.3, 7.8, 8.9], "r²SCAN+rVV10": [1.13, 1.13, 4.5, 6.4, 7.7], "optB88-vdW": [0.94, 0.94, 6.6, 8.1, 9.2], "RPBE": [0.61, 0.61, 10.1, 11.0, 11.6], "log10_prefactor": 16.3}, {"step": "SiI* + H* → HI* + Si*", "times": "4", "note": "Its top isn't a converged saddle, but is held where a learned potential's was.", "rev-vdW-DF2": [1.33, 1.41, -0.2, 2.4, 4.2], "r²SCAN+rVV10": [1.57, 1.63, -2.6, 0.4, 2.5], "optB88-vdW": [1.43, 1.45, -0.6, 2.0, 3.9], "RPBE": [1.33, 1.5, -1.1, 1.6, 3.5], "log10_prefactor": 14.8}, {"step": "Si* + I* → SiI*", "times": "2", "rev-vdW-DF2": [0.53, 0.57, 5.7, 6.8, 7.5], "r²SCAN+rVV10": [0.5, 0.57, 5.7, 6.8, 7.5], "optB88-vdW": [0.46, 0.52, 6.2, 7.2, 7.9], "RPBE": [0.54, 0.64, 5.0, 6.2, 7.0], "bonds_at_the_saddle": "Si–I 2.59 Å", "log10_prefactor": 11.8}, {"step": "HI* → HI(g)", "times": "4", "rev-vdW-DF2": [0.34, 0.34, 11.5, 12.0, 12.3], "r²SCAN+rVV10": [0.36, 0.36, 11.3, 11.8, 12.2], "optB88-vdW": [0.37, 0.37, 11.2, 11.7, 12.1], "RPBE": [-0.03, 0.0, 13.0, 13.1, 13.1], "log10_prefactor": 15.0}]}]}, "competing_reactions": {"fastest_steps_of_each_reactant_and_ligand": {"W((CH3)3CN)2(N(CH3)2)2*": [{"step": "W((CH3)3CN)2(N(CH3)2)2* → W((CH3)3CN)2(N(CH3)2)* + N(CH3)2*", "values": "as above"}, {"step": "W((CH3)3CN)2(N(CH3)2)2* → W((CH3)3CN)2(CH3NCH2)(N(CH3)2)* + H*", "rev-vdW-DF2": [-0.06, 1.73, -3.4, -0.5, 1.6], "r²SCAN+rVV10": [-0.12, 1.91, -5.3, -2.0, 0.3], "optB88-vdW": [-0.01, 1.78, -3.9, -0.9, 1.2], "RPBE": [0.02, 1.92, -5.5, -2.2, 0.1], "bonds_at_the_saddle": "C–H 1.80 Å", "log10_prefactor": 14.7}, {"step": "W((CH3)3CN)2(N(CH3)2)2* → W(CH3C(CH2)(CH3)N)((CH3)3CN)(N(CH3)2)2* + H*", "rev-vdW-DF2": [-0.57, 1.73, -3.8, -0.9, 1.2], "r²SCAN+rVV10": [-0.66, 1.73, -3.8, -0.9, 1.2], "optB88-vdW": [-0.57, 1.84, -4.9, -1.8, 0.4], "RPBE": [-0.19, 1.96, -6.3, -2.9, -0.6], "bonds_at_the_saddle": "C–H 1.52 Å", "log10_prefactor": 14.3}, {"step": "W((CH3)3CN)2(N(CH3)2)2* → W((CH3)3CN)2(N(CH3)2)2(g)", "rev-vdW-DF2": [3.12, 3.12, -8.7, -3.2, 0.7], "r²SCAN+rVV10": [3.61, 3.61, -14.0, -7.5, -3.0], "optB88-vdW": [3.26, 3.26, -10.3, -4.4, -0.4], "RPBE": [0.03, 0.03, 13.0, 13.1, 13.1], "log10_prefactor": 24.3}], "SiH2I2*": [{"step": "SiH2I2* → SiH2I2(g)", "rev-vdW-DF2": [0.63, 0.63, 10.7, 11.7, 12.3], "r²SCAN+rVV10": [0.66, 0.66, 10.4, 11.4, 12.1], "optB88-vdW": [0.7, 0.7, 9.9, 11.0, 11.8], "RPBE": [-0.18, 0.0, 13.0, 13.1, 13.1], "log10_prefactor": 17.2}, {"step": "SiH2I2* → SiH2I* + I*", "rev-vdW-DF2": [-1.4, 0.16, 11.1, 11.4, 11.6], "r²SCAN+rVV10": [-1.54, 0.23, 10.4, 10.8, 11.1], "optB88-vdW": [-1.41, 0.21, 10.6, 10.9, 11.2], "RPBE": [-1.44, 0.33, 9.4, 9.9, 10.3], "bonds_at_the_saddle": "Si–I 2.55 Å", "log10_prefactor": 12.8}, {"step": "SiH2I2* → SiHI2* + H*", "values": "as above"}], "(CH3)3CN*": [{"step": "(CH3)3CN* → CH3C(CH3)CH3* + N*", "values": "as above"}, {"step": "(CH3)3CN* → CH3C(CH2)(CH3)N* + H*", "rev-vdW-DF2": [-0.52, 1.68, -3.1, -0.3, 1.8], "r²SCAN+rVV10": [-0.66, 1.56, -1.8, 0.8, 2.7], "optB88-vdW": [-0.52, 1.67, -3.0, -0.2, 1.8], "RPBE": [-0.52, 1.69, -3.1, -0.3, 1.7], "bonds_at_the_saddle": "C–H 1.95 Å", "log10_prefactor": 14.6}], "N(CH3)2*": [{"step": "N(CH3)2* → CH3NCH2* + H*", "values": "as above"}]}, "the_precursor_alone": {"about": "One dose and purge of the precursor on the clean face at 400 °C, in rev-vdW-DF2's simulation.", "gases_given_off_less_taken_up_per_nm2": {"CH3C(CH2)CH3(g)": 5.7, "CH3NCH2(g)": 5.6, "H2(g)": 5.5, "W((CH3)3CN)2(N(CH3)2)2(g)": -2.8, "HN(CH3)2(g)": 0.027, "CH3CH(CH3)CH3(g)": 0.0069, "HCN(g)": 0.0066}, "left_on_each_nm2": {"N*": 5.7, "H*": 0.27}, "one_of_its_routes": "W((CH3)3CN)2(N(CH3)2)2(g) → W(s) + 2 CH3C(CH2)CH3(g) + 2 CH3NCH2(g) + 2 H2(g) + 2 N*", "steps": [{"step": "W((CH3)3CN)2(N(CH3)2)2(g) → W((CH3)3CN)2(N(CH3)2)2*", "values": "as above"}, {"step": "W((CH3)3CN)2(N(CH3)2)2* → W((CH3)3CN)2(N(CH3)2)* + N(CH3)2*", "values": "as above"}, {"step": "W((CH3)3CN)2(N(CH3)2)* → W((CH3)3CN)2* + N(CH3)2*", "values": "as above"}, {"step": "W((CH3)3CN)2* → W(CH3C(CH2)(CH3)N)((CH3)3CN)* + H*", "values": "as above"}, {"step": "W(CH3C(CH2)(CH3)N)((CH3)3CN)* → W((CH3)3CN)* + CH3C(CH2)(CH3)N*", "values": "as above"}, {"step": "W((CH3)3CN)* → W* + (CH3)3CN*", "values": "as above"}, {"step": "CH3C(CH2)(CH3)N* → CH3C(CH2)CH3* + N*", "values": "as above"}, {"step": "(CH3)3CN* → CH3C(CH3)CH3* + N*", "values": "as above"}, {"step": "CH3C(CH3)CH3* → CH3C(CH2)CH3* + H*", "values": "as above"}, {"step": "CH3C(CH2)CH3* → CH3C(CH2)CH3(g)", "times": "2", "values": "as above"}, {"step": "N(CH3)2* → CH3NCH2* + H*", "times": "2", "values": "as above"}, {"step": "CH3NCH2* → CH3NCH2(g)", "times": "2", "values": "as above"}, {"step": "2 H* → H2*", "times": "2", "rev-vdW-DF2": [1.08, 1.73, -4.5, -1.4, 0.8], "r²SCAN+rVV10": [1.31, 1.92, -6.5, -3.0, -0.6], "optB88-vdW": [1.08, 1.8, -5.2, -2.0, 0.3], "RPBE": [1.06, 1.8, -5.1, -1.9, 0.3], "bonds_at_the_saddle": "H–H 0.95 Å", "log10_prefactor": 13.8}, {"step": "H2* → H2(g)", "times": "2", "rev-vdW-DF2": [0.06, 0.06, 11.3, 11.2, 11.2], "r²SCAN+rVV10": [0.06, 0.06, 11.4, 11.3, 11.2], "optB88-vdW": [0.08, 0.08, 11.1, 11.1, 11.1], "RPBE": [-0.02, 0.0, 12.2, 12.0, 11.8], "log10_prefactor": 11.8}, {"step": "W* → W(s)", "values": "as above"}]}, "by_thermodynamics": {"about": "Each reactant's most favourable overall reaction by itself or with the film, whatever its rate, among the calculated solids and this network's gases, by rev-vdW-DF2's free energy at 300 °C.", "W((CH3)3CN)2(N(CH3)2)2": {"reaction": "14/3 WSi2(s) + W((CH3)3CN)2(N(CH3)2)2(g) → Si3N4(s) + 19/3 SiC(s) + 17/3 WC(s) + 15 H2(g)", "electronic energy, and free energy at 200, 300 and 400 °C with each gas at 1 bar, in eV": {"rev-vdW-DF2": [-4.78, -15.0, -16.43, -17.9], "r²SCAN+rVV10": [-4.77, -14.98, -16.42, -17.88], "optB88-vdW": [-6.27, -16.49, -17.93, -19.39], "RPBE": [0.55, -9.67, -11.1, -12.57]}, "agreement": "The functionals agree on the sign at 300 °C, where they differ by up to 6.83 eV, or 44% of its mean size."}, "SiH2I2": {"reaction": "SiH2I2(g) → 1/2 Si(s) + 1/2 SiI4(g) + H2(g)", "electronic energy, and free energy at 200, 300 and 400 °C with each gas at 1 bar, in eV": {"rev-vdW-DF2": [-0.11, -0.29, -0.32, -0.35], "r²SCAN+rVV10": [-0.06, -0.24, -0.27, -0.3], "optB88-vdW": [-0.1, -0.27, -0.3, -0.34], "RPBE": [0.06, -0.11, -0.14, -0.17]}, "agreement": "The functionals agree on the sign at 300 °C, where they differ by up to 0.18 eV, or 70% of its mean size."}}, "decomposition_in_the_gas": {"method": "Single points in Gaussian bases in our DFT code, on PBE0-D3(BJ) structures, for the single steps that a search with the learned potential OrbMol-v2 found likeliest. Saddles have transition-state theory's rates, and bonds that break without one a ceiling, from rejoining at every collision. The rates are for 10 Pa of the vapour in 100 Pa of N2, and are forward ones alone, so less is lost where the products rejoin. Surfaces, chains and routes of several steps aren't counted, and can be far faster. Against 5 measured rates of silanes' and aluminium alkyls' eliminations at high pressure, the rates were off by a mean factor of 18.1 in ωB97M-V, 19.8 in PBE0-D3(BJ) and 86.0 in r²SCAN-D4. As free-energy barriers, in ωB97M-V, 8 differences between them of over 0.2 eV (0.68 on average) were 29% off, and 100% had the right sign. So ωB97M-V missed our pass mark (tenfold, with differences under 50% off and 85% right in sign). No transition metal's rate was checked, nor the slowing at low pressure. These rates aren't in the simulation.", "W((CH3)3CN)2(N(CH3)2)2": {"fastest_at_400_°C": "W((CH3)3CN)2(N(CH3)2)2 → W((CH3)3CN)2(CH3NCH2) + HN(CH3)2", "log10 of the calculated channels' forward rate per second at 200, 300 and 400 °C": {"ωB97M-V": [-10.3, -5.3, -1.9], "PBE0-D3(BJ)": [-10.3, -5.1, -1.4], "r²SCAN-D4": [-8.5, -3.5, -0.1], "ωB97M(2)": [-10.2, -5.3, -1.8]}}, "SiH2I2": {"fastest_at_400_°C": "SiH2I2 → SiHI + HI", "log10 of the calculated channels' forward rate per second at 200, 300 and 400 °C": {"ωB97M-V": [-13.2, -8.7, -5.7], "PBE0-D3(BJ)": [-14.2, -9.5, -6.2], "r²SCAN-D4": [-14.1, -9.3, -6.1], "ωB97M(2)": [-13.8, -9.3, -6.1], "CCSD(T)": [-13.5, -9.0, -5.8]}}}}, "simulated_growth": {"about": "Simulated every 25 °C. Growth is the metal's atoms a nm² in the last cycle, and counts from 0.15. It's unlimited, as in chemical vapour deposition, if it's over 30 or if a dose of the precursor by itself still deposits over a quarter as much after 200 to 1,900 s of it, on the shared steps, which lack any traps or routes that this cycle's add. That deposit may then still be changing, by tenfold or more. What one reactant deposits otherwise is named at about that share, and etching is a net loss of the metal. Such rates assume an endless supply of gas. Self-limited growth needn't be saturated, since the cycle may clear the residues that stop a reactant by itself. A window is where growth is self-limited, the metal's share of the deposit is within 9 at.% of the film's, the precursor doesn't go on depositing with its residues, and no foreign solid is named. One is named only if it's favoured at the end of every dose (in unlimited growth, of the precursor's), among the elements and the incomplete set of compounds, nearly all binary, that were calculated. The face also has to hold over one atom a nm² of each of its foreign elements, even if only in whole ligands, so a solid may be favoured within a window too. Of several, the one that gains most for each of its atoms is named, though another may be more stable. All four functionals put every checked deposition from a halide, a carbonyl or RuO4 too far uphill, by about half of its enthalpy's mean size, so a lack of growth, or etching, may be false even where they agree.", "doubt": "Any metal from the precursor by itself grows at this compound face's rates, though it would soon cover the face, so such growth may be false. The precursor's carbon has no sink in the model's main runs, so any that stays shuts the face, and limits the growth by assumption. A lack of deposition by the precursor alone, or a window's upper end, is therefore no sign that it's stable. In the other limit, if its carbon can also become graphite with no barrier, which may be too easy, the precursor alone first goes on depositing at 600 °C in rev-vdW-DF2. Only bare C atoms and chains become graphite, so any other fragments can jam the face, and delay that by over 100 K. Near or below the simulated amounts of N* and Si*, DFT's layers rebuild the face or react, so their saturation is unsure, and a real face may go on reacting.", "rev-vdW-DF2": {"outcomes": {"50 to 575 °C": "no growth of WSi2, with solid Si3N4 favoured", "600 to 650 °C": "unlimited growth, with solid Si3N4 favoured; the precursor by itself deposits more if its residues can form W2N"}, "°C": [100, 150, 200, 250, 300, 350, 400], "W in a cycle": [0, 0, 0, 0.0088, 0, 0, 0], "Si in a cycle": [0, 0, 0, 0.018, 0, 0, 0], "W from the precursor alone, with no sink for its carbon": [0, 0, 0, 0.0052, 0.019, 0, 0], "W from the precursor alone, if its residues can form solids, and its carbon graphite, with no barrier": [0, 0, 0, 0.0052, 0.029, 0, 0], "still_changing_in_the_last_cycle": "275 to 300 °C", "C left in broken ligands by its first dose": [0.11, 0.72, 0.8, 6.4, 6.9, 4.9, 0.027], "at_400_°C_where_the_cycles_give_no_growth": {"left_on_each_nm2": {"Si*": 15, "N*": 8.2, "H*": 0.085}, "most_limiting_step": "None was found within a few cycles, but making 2 N* → N2* ten times faster both ways helps later. Over the last 20 of 200 more cycles the mean growth is 0.0024 with that haste, and 0.00049 without. No other step was followed so long."}}, "r²SCAN+rVV10": {"outcomes": {"50 to 575 °C": "no growth of WSi2, with solid Si3N4 favoured", "600 to 650 °C": "unlimited growth, with solid Si3N4 favoured; the precursor by itself deposits more if its residues can form W2N"}, "°C": [100, 150, 200, 250, 300, 350, 400], "W in a cycle": [0, 0, 0, 0.005, 0.015, 0, 0], "Si in a cycle": [0, 0, 0, 0.01, 0.031, 0, 0], "W from the precursor alone, with no sink for its carbon": [0, 0, 0, 0, 0.029, 0.028, 0], "W from the precursor alone, if its residues can form solids, and its carbon graphite, with no barrier": [0, 0, 0, 0, 0.02, 0.0053, 0], "still_changing_in_the_last_cycle": "275 to 325 °C", "earlier_cycles_that_did_grow_where_the_last_doesn't,_if_ten_or_more": {"350 °C": 10}, "C left in broken ligands by its first dose": [0.05, 1.0, 0.81, 5.4, 6.9, 6.6, 2.4], "at_400_°C_where_the_cycles_give_no_growth": {"left_on_each_nm2": {"Si*": 15, "N*": 9.8, "H*": 0.28}, "most_limiting_step": "None was found within a few cycles, but making 2 N* → N2* ten times faster both ways helps later. Over the last 20 of 200 more cycles the mean growth is 0.00066 with that haste, and 0.00017 without. No other step was followed so long."}}, "optB88-vdW": {"outcomes": {"50 to 575 °C": "no growth of WSi2, with solid Si3N4 favoured", "600 to 650 °C": "unlimited growth, with solid Si3N4 favoured; the precursor by itself deposits more if its residues can form W2N"}, "°C": [100, 150, 200, 250, 300, 350, 400], "W in a cycle": [0, 0, 0, 0.0076, 0.011, 0, 0], "Si in a cycle": [0, 0, 0, 0.015, 0.023, 0, 0], "W from the precursor alone, with no sink for its carbon": [0, 0, 0, 0.0052, 0.023, 0.0097, 0], "W from the precursor alone, if its residues can form solids, and its carbon graphite, with no barrier": [0, 0, 0, 0.0052, 0.028, 0.025, 0], "still_changing_in_the_last_cycle": "250 and 300 to 325 °C", "C left in broken ligands by its first dose": [0.33, 0.86, 0.14, 0.25, 3.8, 6.9, 1.9], "at_400_°C_where_the_cycles_give_no_growth": {"left_on_each_nm2": {"Si*": 15, "N*": 8.9, "H*": 0.18}, "most_limiting_step": "None was found within a few cycles, but making 2 N* → N2* ten times faster both ways helps later. Over the last 20 of 200 more cycles the mean growth is 0.001 with that haste, and 0.00038 without. No other step was followed so long."}}, "RPBE": {"outcomes": {"50 to 650 °C": "no growth of WSi2"}, "°C": [100, 150, 200, 250, 300, 350, 400], "W in a cycle": [0, 0, 0, 0, 0, 0, 0], "Si in a cycle": [0, 0, 0, 0, 0, 0, 0], "W from the precursor alone, with no sink for its carbon": [0, 0, 0, 0, 0, 0, 0], "W from the precursor alone, if its residues can form solids, and its carbon graphite, with no barrier": [0, 0, 0, 0, 0, 0, 0], "C left in broken ligands by its first dose": [0, 0, 0, 0, 0, 0, 0], "at_400_°C_where_the_cycles_give_no_growth": {"left_on_each_nm2": {"Si*": 2.4, "I*": 0.7, "H*": 0.12}, "most_limiting_step": "W((CH3)3CN)2(N(CH3)2)2* → W((CH3)3CN)2(N(CH3)2)* + N(CH3)2*, in the dose and purge of W((CH3)3CN)2(N(CH3)2)2. Its barrier on the bare face is 0.21 eV. Made ten times faster both ways, it raises the growth a few cycles later from 9.3e-08 to 2.2e-07, the most of 28 tried that pile up no residue. Over the last 20 of 200 more cycles the mean growth is 6.8e-07 with that haste, and 9.8e-08 without."}}, "rev-vdW-DF2, if every adsorbate crowds every other": {"50 to 525 °C": "no growth of WSi2, with solid Si3N4 favoured", "550 to 575 °C": "no growth of WSi2", "600 to 650 °C": "no growth of WSi2; the precursor by itself deposits more if its residues can form W2N"}, "rev-vdW-DF2, if a metal atom can join or leave the film with one halogen, as at a kink": {"50 to 575 °C": "no growth of WSi2, with solid Si3N4 favoured", "600 to 650 °C": "unlimited growth, with solid Si3N4 favoured; the precursor by itself deposits more if its residues can form W2N"}}, "one_simulated_cycle": {"about": "Cycle 100 of rev-vdW-DF2's simulation at 400 °C, on each nm². Only the largest amounts are given.", "doses": [{"dose": "W((CH3)3CN)2(N(CH3)2)2", "gases_given_off_less_taken_up": {"H2(g)": 0.015}, "left_after_its_purge": {"Si*": 15, "N*": 8.2, "H*": 0.06}, "change_in_solids": {}}, {"dose": "SiH2I2", "gases_given_off_less_taken_up": {"SiH2I2(g)": -0.084, "SiI2(g)": 0.082, "H2(g)": 0.069}, "left_after_its_purge": {"Si*": 15, "N*": 8.2, "H*": 0.085}, "change_in_solids": {}}]}, "simulated_window_up_to_400_°C": {"rev-vdW-DF2": "none", "r²SCAN+rVV10": "none", "optB88-vdW": "none", "RPBE": "none", "agreement": "No functional has one.", "rev-vdW-DF2, if every adsorbate crowds every other": "none", "rev-vdW-DF2, if the steps whose tops weren't found have no barrier": "none", "rev-vdW-DF2, if a metal atom can join or leave the film with one halogen, as at a kink": "none"}}